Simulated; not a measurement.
{"formula": "BiFeCr2O8", "space_group": "C2/m", "property": "refractive index and optical absorption", "method": {"name": "r²SCAN+U by independent particles, moved to HSE06's gap, without excitons, local fields, phonons or spin–orbit coupling", "program": "dft", "known_error": "We have no test on magnets, and in our tests on 54 other crystals with direct gaps over 1.2 eV, it missed the refractive index measured below the gap by 3% on average."}, "notes": ["HSE06 can hold up moments and open a false gap in a compound that is really a metal, as many with one d electron or a mixed valence are.", "The onsets share the error of HSE06's gap. In our tests on 44 magnetic insulators of 3d metals, HSE06 missed the measured gap, mostly an edge of absorption, by 0.7 eV on average, and was usually too wide.", "Coordinates of k are in the reciprocal axes of the conventional cell.", "The remaining notes are on the crystal's structure and ground state.", "In our tests on oxides, the gap in r²SCAN with a U missed measured ones by 0.5 eV on average, and was about as often too wide as too narrow.", "r²SCAN+U can choose the wrong magnetic order, or give one to a crystal that really has none."], "caution": "Some of these results are doubtful; see the notes after them.", "values": {"refractive_index_at_long_wavelengths": 2.68, "electronic_permittivity": 7.24, "refractive_index_at_589_nm": 2.99, "refractive_index_at_589_nm_by_polarisation": {"at 16° from a": 2.57, "along b": 3.06, "at 17° from c": 3.32}, "birefringence_at_long_wavelengths": 0.668, "birefringence_at_589_nm": 0.75, "abbe_number": null, "onset_of_direct_absorption_at_1_per_μm_eV": 1.73, "onset_above_band_gap_eV": 0.12, "onset_of_direct_absorption_at_10_per_μm_eV": 2.18, "direct_absorption_at_589_nm_per_μm": 9.3, "efficiency_of_an_ideal_solar_cell_0.5_μm_thick_by_direct_absorption_percent": 26.0}, "structure": {"cell": {"a": 6.575, "b": 6.484, "c": 6.102, "beta": 91.35}, "sites": [["Bi", "2a", 0, 0, 0], ["Fe", "2c", 0, 0, 0.5], ["Cr", "4i", 0.4956, 0, 0.7382], ["O", "4i", 0.3171, 0, 0.5068], ["O", "4i", 0.32, 0, 0.0035], ["O", "8j", 0.002, 0.2061, 0.7378]], "relaxed_in": "r²SCAN+U (U = 2.5 eV on Fe and 1 eV on Cr)", "starting_structure": "a calculated one from the Alexandria database"}, "ground_state": {"method": "r²SCAN+U", "program": "dft", "energy_above_hull_meV_per_atom": 118, "magnetic_order": "ferrimagnetic"}, "notes_on_the_results": {"notes": ["Every transition is moved up by 1.45 eV, which makes the least direct gap 1.73 eV, as in HSE06. The band gap in HSE06 is 1.61 eV, and without phonons nothing is absorbed between the two.", "The transition across r²SCAN+U's least direct gap, at a point near k = (0.43, 0, 0.45), is weak: its Kane energy 2|p|²/m is 0.13 eV, as a mean over polarisations. No transition at that point up to 3.0 eV higher has a mean Kane energy of 1 eV.", "Some polarisation reaches 1 per μm at 1.73 eV, and at 1.94 eV all of them do, a spread of 0.21 eV. The first polarisation lies at 37° from c and the last at 33° from a, 88° apart.", "Up to 9 eV, the mean ε₂, smoothed by 0.1 eV, has peaks of 4.4 at 2.4 eV, 4.4 at 3.3 eV, 6.4 at 5.6 eV and 6.9 at 7.0 eV.", "Light of 589 nm lies above the direct gap, so the index there is the real part of a complex one, which we haven't tested and which can change fast with the wavelength. The mean index doesn't rise from 656 nm to 486, where it is 3.08 and 2.78, so it has no Abbe number.", "The mean indices, the absorption, its onsets and the efficiency are from n and k averaged over the three principal polarisations, whose permittivities are the eigenvalues of the complex tensor. The electronic permittivity is the mean of those eigenvalues in the static limit, and so needn't be the mean index squared. At 589 nm the three polarisations have indices of 2.60, 3.06 and 3.31, and coefficients 4πk/λ of 3.0, 4.4 and 21 per μm. The principal polarisations aren't all linear here, so their indices differ from those of linear ones, which give the birefringence. The onsets that are given for single polarisations are for linear ones, which needn't be these. Where the polarisations differ much, a real film or powder can be far from their mean, depending on its grains' size and orientation.", "Sunlight (AM1.5G) offers 25.2 mA/cm² above the band gap of 1.61 eV, of which a film 500 nm thick on a mirror, with no reflection at its front, absorbs 21.6 by direct transitions. With only the radiative loss of a perfect absorber with that gap, a film's efficiency would be 26.0%. That is as uncertain as the absorption near the edge.", "The shift exceeds the gap that it corrects, so the strength of the absorption near the edge is uncertain. Where that absorption is strong, the index is uncertain too, even at long wavelengths. In a magnet one shift for all transitions is crude, and those within an ion's own shell, which colour many such crystals, are missing. If p, d or f levels of Bi form a band edge, spin–orbit coupling mixes them, which can brighten a weak or forbidden transition, though not one that parity forbids, and can shrink the spread between polarisations."]}, "run_times": {"this_property": ["HSE06 single point with band energies (12 atoms, 75 k-points, bands at 9 k-points, spin-polarised): 40 s on 16 vCPUs (AMD EPYC).", "r²SCAN+U single point with independent-particle optics (12 atoms, 300 k-points, 75-point k-mesh for the optics, 101 bands, k·p interpolation between the k-points, spin-polarised): 35 s on 16 vCPUs (AMD EPYC).", "r²SCAN+U single point with independent-particle optics (12 atoms, 300 k-points, 1 k-point for the optics, 30 empty bands, spin-polarised): 40 s on 16 vCPUs (AMD EPYC).", "Together these used 31 vCPU-minutes."]}}